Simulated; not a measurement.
{"formula": "Ag3OF2", "space_group": "Pnma", "property": "magnetic ground state among collinear orders", "method": {"name": "r²SCAN", "program": "dft", "known_error": "On oxides and halides that come out as metals without a U in our tests, it told rightly whether a magnet has a net moment or is an antiferromagnet in 25 of 44, and gave moments to 32 of 38 that have no magnetic order. Its competing phases and elements may have used any of our builds. Put on one zero, their energies agreed within 0.13 meV per atom in nine of ten, but about one magnetic run in fifty ended in another state."}, "notes": ["The moments are spins alone, and a site's is that within a sphere whose radius is about 0.4 of its atom's shortest bond.", "A label such as Ag2 counts that element's sites, in the structure's order.", "Without a U, r²SCAN can turn an insulating oxide or halide with moments into a metal.", "r²SCAN can give a metal moments that are too large, or that the real one lacks, and can choose the wrong order."], "caution": "Some of these results are doubtful; see the notes after them.", "values": {"magnetic_order": "antiferromagnetic", "kind_of_order_is_decided_in_this_method": true, "net_moment_μB_per_formula_unit": 0.0, "site_moments_μB": {"Ag2": [0.19, -0.19], "Ag3": [0.05, -0.05], "O": [0.21, -0.21, 0.03, -0.03]}, "list_of_orders": [{"order": "the ground state's order (spins opposed in half of the Ag2–Ag2 pairs at 3.30 Å, all at 4.71 Å and half at 5.99 Å)", "energy_meV_per_magnetic_atom": -9.1}, {"order": "parallel spins", "energy_meV_per_magnetic_atom": 0}, {"order": "parallel spins on Ag2 with the smaller Ag2 opposed (0.2 μB on only half of the Ag)", "energy_meV_per_magnetic_atom": 4.1}, {"order": "no moments", "energy_meV_per_magnetic_atom": 8.0}]}, "structure": {"cell": {"a": 6.591, "b": 4.71, "c": 10.594}, "sites": [["Ag", "4c", 0.1078, 0.25, 0.0901], ["Ag", "4c", 0.136, 0.25, 0.7519], ["Ag", "4c", 0.1822, 0.25, 0.4453], ["O", "4c", 0.3866, 0.25, 0.6144], ["F", "4c", 0.3792, 0.25, 0.9194], ["F", "4c", 0.4325, 0.25, 0.2053]], "relaxed_in": "r²SCAN", "starting_structure": "a calculated one from the Alexandria database"}, "ground_state": {"method": "r²SCAN", "program": "dft", "energy_above_hull_meV_per_atom": 48}, "notes_on_the_results": {"notes": ["By their coarse meshes of k-points, the list's energies can be several meV off.", "Spins are opposed in half of the Ag2–Ag2 pairs at 3.30 Å and in all at 4.71 Å. The pairs that F bridges at over 140° are Ag–F–Ag at 4.71 Å (148°), all opposed.", "This is the lowest state found from 12 collinear starts. The list's distances and energies, per magnetic atom, are from rougher runs with fewer k-points, on the structure relaxed from parallel spins. With the full k-points, and relaxed only where that promised a gain, this state lies 5.6 meV per magnetic atom below parallel spins. Relaxing this order promised next to no gain, so its structure is the one to which the parallel start relaxed. The atoms that count as magnetic here are 1/3 of the Ag."]}}